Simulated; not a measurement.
{"formula": "Ti6MoFe5", "space_group": "Cmmm", "property": "magnetic ground state among collinear orders", "method": {"name": "r²SCAN", "program": "dft", "known_error": "On metals of V to Ni other than oxides and halides in our tests, it told rightly whether a magnet has a net moment or is an antiferromagnet in 82 of 96, made strong magnets' net moments 14% too large on average, and gave moments to 13 of 22 that have no magnetic order. Its competing phases and elements may have used any of our builds. Put on one zero, their energies agreed within 0.13 meV per atom in nine of ten, but about one magnetic run in fifty ended in another state."}, "notes": ["The moments are spins alone, and a site's is that within a sphere whose radius is about 0.4 of its atom's shortest bond.", "A label such as Ti1 counts that element's sites, in the structure's order.", "Moments that are too large can reverse the polarisation's sign, as they do in iron.", "r²SCAN puts the magnetic metals Cr, Fe and Co too low in energy beside many of their compounds, so one that has been made can seem unstable, most of all where that element is among its competing phases.", "In our tests r²SCAN made most magnetic metals' net moments too large, a few by over half. A weak moment can be several times too large, and even a large one may not be real."], "caution": "Some of these results are doubtful; see the notes after them.", "values": {"magnetic_order": "ferrimagnetic", "kind_of_order_is_decided_in_this_method": true, "net_moment_μB_per_formula_unit": 2.67, "magnetisation_T": 0.19, "site_moments_μB": {"Ti1": -0.69, "Ti2": -0.76, "Mo": 0.39, "Fe1": 1.88, "Fe2": 1.77, "Fe3": 1.82}, "spin_polarisation_at_fermi_level_percent": -36}, "structure": {"cell": {"a": 4.263, "b": 12.801, "c": 6.066}, "sites": [["Ti", "4k", 0, 0, 0.2544], ["Ti", "8n", 0, 0.331, 0.2523], ["Mo", "2b", 0.5, 0, 0], ["Fe", "2c", 0.5, 0, 0.5], ["Fe", "4i", 0, 0.1687, 0], ["Fe", "4j", 0, 0.1669, 0.5]], "relaxed_in": "r²SCAN", "starting_structure": "a calculated one from the Alexandria database"}, "ground_state": {"method": "r²SCAN", "program": "dft", "energy_above_hull_meV_per_atom": 50}, "notes_on_the_results": {"notes": ["The polarisation is averaged over about 0.1 eV, and is negative since it favours the minority spin.", "This is the lowest state found from 46 collinear starts. With the two compared states relaxed and with the full k-points, this state lies 16.5 meV per Fe below parallel spins.", "In the relaxed state with parallel spins, an ion's moment is under half of its size here, so that difference isn't a coupling of the spins."]}}